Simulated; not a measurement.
{"formula": "Mn2FePt", "space_group": "I-4m2", "property": "Bader charges", "method": {"name": "r²SCAN, with Bader's analysis of the density", "program": "our DFT code", "known_error": "In our tests on over 100 crystals, our DFT code's and VASP's mean charges of an element differed by 0.01 e in the median, and by about 0.3 e at most, in perchlorates, where our DFT code's match a calculation with all the electrons."}, "notes": ["Sites are numbered by element in the order of the structure's list, and are given only where an element's atoms differ by 0.05 e or more.", "A Bader charge is not an oxidation state: in a salt it's usually smaller, and in an alloy it also counts how the atoms share the space.", "Our own script averages the atoms' charges, and gives any maximum of the density on a bond between two like atoms of a non-metal or metalloid to those atoms.", "Electrons between the atoms, as in an electride, count as an atom's unless the density has a maximum there.", "The values leave out spin–orbit coupling.", "The remaining notes are on the crystal's structure and ground state.", "r²SCAN puts the magnetic metals Cr, Fe and Co too low in energy beside many of their compounds, so one that has been made can seem unstable, most of all where that element is among its competing phases.", "r²SCAN can give a metal moments that are too large, or that the real one lacks, and can choose the wrong order.", "r²SCAN's large moments on Mn made several metals' volumes over 5% too large in our tests."], "structure": {"cell": {"a": 3.747, "c": 7.86}, "sites": [["Mn", "2a", 0, 0, 0], ["Mn", "2c", 0, 0.5, 0.25], ["Fe", "2b", 0, 0, 0.5], ["Pt", "2d", 0, 0.5, 0.75]], "relaxed_in": "r²SCAN", "starting_structure": "a calculated one from the Alexandria database"}, "values": {"mean_charges_e": {"Mn": 0.6, "Fe": 0.25, "Pt": -1.46}, "charges_of_unlike_sites_e": {"Mn1": 0.58, "Mn2": 0.63}, "mean_basin_volumes_Å3": {"Mn": 11.3, "Fe": 12.1, "Pt": 20.5}}, "ground_state": {"method": "r²SCAN", "program": "our DFT code", "energy_above_hull_meV_per_atom": 99, "magnetic_order": "ferrimagnetic"}, "run_times": {"this_property": ["Our DFT code, r²SCAN single point with Bader charges (4 atoms, 3,888 k-points, spin-polarised): 3.3 min on 4 vCPUs (Intel Xeon)."]}}